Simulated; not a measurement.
{"formula": "CBrF3", "space_group": "P2_1/c", "property": "effective masses", "method": {"name": "r²SCAN+rVV10 without spin–orbit coupling or phonons, as the bare bands' conductivity masses, averaged over each edge's carriers at 300 K", "program": "The DFT code and BoltzTraP2 26.3.1"}, "notes": ["A carrier's mass is the harmonic mean over directions.", "The distance to the next band is the least at one k-point, among the states within 0.1 eV of the edge.", "Values are capped at 50 mₑ. A heavier mass is only rough, and the interpolation's noise can make it far too light.", "Coordinates of k are in the reciprocal axes of the conventional cell.", "The remaining notes are on the crystal's structure and ground state.", "In a crystal of molecules, the gap in r²SCAN+rVV10 was typically 35 to 45% narrower than by G₀W₀ in our tests."], "values": {"electron_mass_mₑ": 3.8, "electron_masses_by_direction_mₑ": {"at 4° from [10−1]": 3.0, "along b": 3.1, "at 3° from [101]": 6.8}, "electron_density_of_states_mass_mₑ": 3.7, "effective_density_of_conduction_states_at_300_K_per_cm3": 1.8e+20, "conduction_bottom_at": "Γ", "distance_to_the_next_conduction_band_eV": 0.1, "hole_mass_mₑ": 8.8, "hole_masses_by_direction_mₑ": {"along c": 4.6, "along b": 9.5, "normal to the bc plane": "over 50"}, "hole_density_of_states_mass_mₑ": 14, "effective_density_of_valence_states_at_300_K_per_cm3": 1.3e+21, "valence_top_at": "near k = (0.46, 0.37, 0)", "distance_to_the_next_valence_band_eV": 0.0}, "structure": {"cell": {"a": 7.821, "b": 5.776, "c": 8.035, "beta": 112.58}, "sites": [["C", "4e", 0.1943, 0.1165, 0.3107], ["Br", "4e", 0.3482, 0.6121, 0.7579], ["F", "4e", 0.0303, 0.1284, 0.1751], ["F", "4e", 0.1687, 0.0602, 0.4594], ["F", "4e", 0.2743, 0.1769, 0.834]], "relaxed_in": "r²SCAN+rVV10", "starting_structure": "a measured one from the Crystallography Open Database"}, "ground_state": {"method": "r²SCAN+rVV10", "program": "dft", "energy_above_hull_meV_per_atom": 86, "magnetic_order": "none"}, "notes_on_the_results": {"notes": ["Holes, whose edge lies at a point near k = (0.46, 0.37, 0): 4.62 mₑ along c, 9.53 along b and 51 normal to the bc plane, with a harmonic mean of 8.80. Their density-of-states mass, with all bands and valleys, is 13.6 mₑ. At the edge's own wavevector, the next band lies 0.04 eV lower. Among the states within 0.1 eV of the edge, that vertical distance falls to zero."], "on_the_method": {"known_error": "We have no test on crystals of molecules or on bands as narrow as its electrons' and holes', whose masses depend strongly on the functional, and whose real carriers often hop as small polarons."}}, "run_times": {"this_property": ["r²SCAN+rVV10 single point with band energies, 5 runs (20 atoms, 36 k-points): from 7 s (bands at 53 k-points) to 22 s (bands at 320 k-points) on 16 vCPUs (AMD EPYC), summing to 69 s.", "r²SCAN+rVV10 single point with band energies (20 atoms, 36 k-points, bands at 1 k-point): 7 s on 4 vCPUs (AMD EPYC).", "BoltzTraP2, band interpolation and Boltzmann transport (20 atoms, 9 bands, 406 irreducible k-points): 10 s on 4 vCPUs (AMD EPYC).", "Together these used 20 vCPU-minutes."]}}